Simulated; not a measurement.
{"formula": "HfO2", "space_group": "P2_1/c", "property": "a dopant's or impurity's charge states, levels and formation energy", "of": {"defect": "La on Hf's site"}, "series": ["Guests on Hf's site in HfO2 (P2_1/c)", "La on Hf's site in different crystals"], "results": {"r²SCAN": {"method": {"name": "r²SCAN supercell at one k-point, searched from several starting structures in PBEsol, with more supplied afterwards, corrected for its size, and set against HSE06's band edges, with the energies of the states that are stable or nearly so from a larger supercell of 144 atoms", "program": "VASP 6.6.1 for the supercells and the alignment of the band edges, and our DFT code for the host's permittivities, gap in HSE06 and competing phases, with our own scripts for the search, the relaxations and the size correction", "known_error": "As it's run here, 23 levels of single acceptors were 0.20 eV from measured ones on average, or 48% of their mean depth, and mostly too deep. It gave no value for 1 more, which may be the harder ones. The tests of the method as it's run here weren't blind: the calculation, and our rules for which values count, were refined after results on those cases had been seen, though nothing was fitted to them. With earlier builds and no larger supercell, a blind test missed our pass mark on 15 acceptors, whose depths were 0.20 eV from measured ones on average (75% of the mean depth), and mostly too large. Formation energies were checked only for 8 interstitial 3d metals in Si, and were 0.43 eV (16%) from measured ones on average, and mostly too low.", "formation_energies": "They are VASP's, all raised by 0.02 eV, which is our DFT code's difference from it on single points at a charge of −1, each with its own elements. That is because VASP's PAW files here are lighter. At a charge of +1 the shifted energy still lies about 0.12 eV above our DFT code's."}, "values": {"host_band_gap_in_HSE06_eV": 5.68, "stable_charges": [1, -1], "further_charges_may_be_stable": true, "transition_levels": [{"charges": "+1/-1", "above_valence_band_eV": 0.8, "below_conduction_band_eV": 4.88}], "formation_energy_with_fermi_level_at_valence_band_top_eV": {"+1": 2.46, "-1": 4.06}, "formation_energy_with_fermi_level_in_mid_gap_eV": 1.22, "growth_for_these_energies": {"favours_the_defect": "most", "chemical_potentials_from_elements_at_0_K_eV": {"La": -8.08, "Hf": -9.21}, "in_equilibrium_with": ["O₂ gas at 1000 K and 1 bar", "solid La₂Hf₂O₇ from the Materials Project"]}}, "bader_charges": {"method": "Bader's partition of r²SCAN's density in our DFT code, on VASP's structures and spins, in units of e. They are usually much smaller than formal charges.", "by_the_cell's_charge": {"+1": {"guest": 2.15, "atom_that_it_replaces": 2.73, "nearest_neighbours": [{"element": "O", "count": 7, "mean_charge": -1.26, "in_the_perfect_crystal": -1.37}]}, "−1": {"guest": 2.13, "atom_that_it_replaces": 2.73, "nearest_neighbours": [{"element": "O", "count": 7, "in_the_perfect_crystal": -1.37}]}}}, "second_code": {"method": "Our DFT code repeated the stable states in r²SCAN as single points on VASP's structures and spins, with its own PAW files and its own energies of the elements. It then searched each for a lower electronic state, with the spin free and the atoms held. The structures, the band edges, any change in a larger supercell and any hydrogen-like estimate are taken from the first calculation, so those aren't checked.", "levels_above_valence_band": {"(+1/−1)": {"VASP_eV": 0.8, "dft_eV": 0.86, "difference_as_percent_of_the_gap": 1.1}}, "formation_energy_from_the_elements_in_mid_gap": {"VASP_eV": 2.33, "dft_eV": 2.35, "difference_as_percent": 0.7}, "search_by_charge": {"+1": "It found no state more than 0.05 eV lower.", "−1": "It found no state more than 0.05 eV lower."}}}, "HSE06": {"method": {"name": "HSE06 supercell at one k-point, with the atoms relaxed from where r²SCAN left them after a search in PBEsol, and from the structures that were supplied afterwards, and corrected for its size, with r²SCAN's changes of energy in a larger supercell of 144 atoms", "program": "Our DFT code, after the semilocal runs in VASP 6.6.1, with our own scripts for the search, the relaxations and the size correction", "known_error": "As it's run here, 22 levels of single acceptors were 0.12 eV from measured ones on average, or 29% of their mean depth. It gave no value for 2 more, which may be the harder ones. The tests of the method as it's run here weren't blind: the calculation, and our rules for which values count, were refined after results on those cases had been seen, though nothing was fitted to them."}, "values": {"host_band_gap_eV": 5.72, "stable_charges": [1, -1], "transition_levels": [{"charges": "+1/-1", "above_valence_band_eV": 0.96, "below_conduction_band_eV": 4.76}], "further_charges_may_be_stable": true}}, "DD-RSH-CAM": {"method": {"name": "DD-RSH-CAM supercell at one k-point, with the atoms relaxed from where r²SCAN left them after a search in PBEsol, and from the structures that were supplied afterwards, and corrected for its size, with r²SCAN's changes of energy in a larger supercell of 144 atoms", "program": "Our DFT code, after the semilocal runs in VASP 6.6.1, with our own scripts for the search, the relaxations and the size correction", "known_error": "As it's run here, 20 levels of single acceptors were 0.53 eV from measured ones on average, or 122% of their mean depth, and mostly too deep. We count that as a miss. It gave no value for 4 more, which may be the harder ones. The tests of the method as it's run here weren't blind: the calculation, and our rules for which values count, were refined after results on those cases had been seen, though nothing was fitted to them."}, "values": {"host_band_gap_eV": 6.84, "stable_charges": [1, -1], "transition_levels": [{"charges": "+1/-1", "above_valence_band_eV": 1.66, "below_conduction_band_eV": 5.19}], "further_charges_may_be_stable": true}}}, "formation_energy_from_the_elements_in_mid_gap": {"about": "The guest comes from its element at 0 K, and any atom that it replaces returns to its own, so no compound limits their chemical potentials. The Fermi level is in the middle of HSE06's gap, and each method has its own lowest charge there. The elements have r²SCAN's structures and magnetic orders in each method, but for weak moments and moves worth under 0.05 eV, and any change that r²SCAN found in a larger supercell is added in each, unless the notes on HSE06 say otherwise. Unless it's noted otherwise, the r²SCAN and rev-vdW-DF2 values are VASP's, shifted by our DFT code's difference from it on single points in r²SCAN. The HSE06 value comes from the same code and supercells as its levels, with no dispersion forces. The rev-vdW-DF2 value comes from single points in VASP on r²SCAN's structures and spins, at each charge within 0.5 eV of the lowest in r²SCAN. HSE06's and rev-vdW-DF2's formation energies haven't been checked against measurements. HSE06's value rests on elemental Hf and La, and a hybrid is poorly suited to a metal with partly filled d bands.", "r²SCAN": {"program": "VASP, shifted towards our DFT code", "charge": -1, "energy_eV": 2.35}, "HSE06": {"program": "our DFT code", "charge": -1, "energy_eV": 2.35, "by_charge_with_fermi_level_at_valence_band_top_eV": {"+1": 3.3, "−1": 5.21}}, "rev-vdW-DF2": {"program": "VASP, shifted towards our DFT code", "charge": -1, "energy_eV": 2.18}, "agreement": {"on_the_sign": "they agree", "spread_eV": 0.17, "spread_as_percent_of_the_mean_size": 7}}, "explaining_quantities": {"about": "These are for the first supercell, and the charges that came out stable, except those whose energy is only an estimate. Each functional relaxes from the last one's structure, and stops once it's predicted to gain under 8 meV more (16 in r²SCAN, after its first step), so distances may be a few hundredths of an Å off its own minimum, or still the last one's. One k-point can split bonds that should be equal, by as much as 6% for a soft centre in a narrow gap, and so a splitting of that size doesn't show a real distortion. A guest's move off its site may be false too. Orbitals are Kohn–Sham ones at the supercell's one k-point, which misses the band edges, and count from that functional's own valence-band top with no correction for the cell's charge, so they aren't transition levels. The nearest atoms needn't all be bonded.", "host_band_edges_on_r²SCAN's_structure_with_the_mean_potentials_aligned": {"r²SCAN": {"valence_band_top_eV": 0.0, "conduction_band_bottom_eV": 4.55}, "HSE06": {"valence_band_top_eV": -0.7, "conduction_band_bottom_eV": 4.98}}, "host_static_permittivity_in_r²SCAN_principal_values": [14.6, 18.2, 20.1], "r²SCAN": {"moments_and_shares": "within VASP's atomic spheres", "nearest_atoms_of_the_replaced_atom_Å": {"O": [2.04, 2.05, 2.13, 2.14, 2.16, 2.24, 2.25]}, "by_charge": {"+1": {"no_atom_moved_in_this_functional": true, "nearest_atoms_Å": {"O": [2.24, 2.31, 2.35, 2.41, 2.43, 2.45, 2.48]}, "guest_off_its_site_Å": 0.17, "largest_move_of_a_host_atom_Å": 1.59, "the_cell's_moment_μB": 0, "highest_filled_orbital": {"eV": -0.06, "percent_on_the_guest": 1}, "lowest_empty_orbital": {"eV": 3.76, "percent_on_the_guest": 10}}, "-1": {"no_atom_moved_in_this_functional": true, "nearest_atoms_Å": {"O": [2.23, 2.25, 2.31, 2.39, 2.42, 2.42, 2.44]}, "guest_off_its_site_Å": 0.12, "largest_move_of_a_host_atom_Å": 0.3, "the_cell's_moment_μB": 0, "highest_filled_orbital": {"eV": -0.04, "percent_on_the_guest": 1}, "lowest_empty_orbital": {"eV": 4.84, "percent_on_the_guest": 1}}}}, "HSE06": {"moments_and_shares": "Hirshfeld's and Voronoi's, in our DFT code", "nearest_atoms_of_the_replaced_atom_Å": {"O": [2.04, 2.05, 2.13, 2.14, 2.16, 2.24, 2.25]}, "by_charge": {"+1": {"nearest_atoms_Å": {"O": [2.23, 2.29, 2.33, 2.4, 2.41, 2.43, 2.48]}, "guest_off_its_site_Å": 0.16, "largest_move_of_a_host_atom_Å": 1.59, "the_cell's_moment_μB": 0, "highest_filled_orbital": {"eV": -0.04, "percent_on_the_guest": 1}, "lowest_empty_orbital": {"eV": 5.27, "percent_on_the_guest": 11}}, "-1": {"nearest_atoms_Å": {"O": [2.22, 2.24, 2.3, 2.39, 2.42, 2.42, 2.43]}, "guest_off_its_site_Å": 0.11, "largest_move_of_a_host_atom_Å": 0.29, "the_cell's_moment_μB": 0, "highest_filled_orbital": {"eV": -0.04, "percent_on_the_guest": 0}, "lowest_empty_orbital": {"eV": 6.01, "percent_on_the_guest": 1}}}}, "DD-RSH-CAM": {"moments_and_shares": "Hirshfeld's and Voronoi's, in our DFT code", "nearest_atoms_of_the_replaced_atom_Å": {"O": [2.05, 2.05, 2.13, 2.14, 2.15, 2.24, 2.25]}, "by_charge": {"+1": {"nearest_atoms_Å": {"O": [2.22, 2.23, 2.26, 2.39, 2.39, 2.43, 2.96]}, "guest_off_its_site_Å": 0.13, "largest_move_of_a_host_atom_Å": 0.83, "the_cell's_moment_μB": 0, "highest_filled_orbital": {"eV": -0.03, "percent_on_the_guest": 0}, "lowest_empty_orbital": {"eV": 6.59, "percent_on_the_guest": 6}}, "-1": {"nearest_atoms_Å": {"O": [2.23, 2.25, 2.31, 2.38, 2.42, 2.42, 2.43]}, "guest_off_its_site_Å": 0.12, "largest_move_of_a_host_atom_Å": 0.29, "the_cell's_moment_μB": 0, "highest_filled_orbital": {"eV": -0.04, "percent_on_the_guest": 0}, "lowest_empty_orbital": {"eV": 7.12, "percent_on_the_guest": 1}}}}}, "structure": {"host": {"relaxed_in": "r²SCAN", "relaxed_by": "our DFT code", "cell": {"a": 5.113, "b": 5.182, "c": 5.295, "beta": 99.47}, "sites": [["Hf", "4e", 0.2237, 0.0419, 0.2917], ["O", "4e", 0.052, 0.7423, 0.5215], ["O", "4e", 0.4299, 0.1661, 0.6561]], "starting_structure": "a measured one from the Crystallography Open Database"}, "defect_in_r²SCAN": {"supercell_vectors_Å": [[5.978, -5.182, -5.23], [5.978, 5.182, -5.23], [3.385, 0.0, 10.441]], "the_16_nearest_atoms_from_the_guest_by_charge_Å": {"+1": [["O", 1.06, 1.85, -0.68], ["O", -0.9, -1.5, -1.51], ["O", 0.72, 0.72, 2.11], ["O", -1.32, -1.56, 1.28], ["O", -1.31, 1.19, -1.66], ["O", -1.75, 1.3, 1.12], ["O", 1.96, -0.91, -1.23], ["Hf", 2.44, -0.23, 2.42], ["Hf", 0.31, 2.32, -2.56], ["Hf", -2.4, -2.51, -0.39], ["Hf", -0.51, 2.28, 2.65], ["Hf", -2.77, -0.32, 2.19], ["Hf", -2.32, 2.68, -0.37], ["Hf", -1.92, -0.31, -3.01], ["O", 1.22, -1.85, 2.83], ["O", 1.0, -3.4, -0.59]], "-1": [["O", 1.96, -0.99, 0.39], ["O", 1.12, 1.83, -0.69], ["O", -0.83, -1.53, -1.52], ["O", 0.75, 0.72, 2.15], ["O", -1.26, -1.6, 1.3], ["O", -1.72, 1.29, 1.12], ["O", -1.27, 1.2, -1.71], ["Hf", 2.46, -0.36, 2.28], ["Hf", -2.32, -2.54, -0.4], ["Hf", 0.39, 2.28, -2.58], ["Hf", -2.7, -0.33, 2.22], ["Hf", -2.25, 2.68, -0.38], ["Hf", -0.47, 2.23, 2.68], ["Hf", -1.86, -0.35, -3.02], ["O", -3.43, -0.96, 0.28], ["O", 2.09, -1.86, -2.28]]}}}, "notes": {"on all the methods": ["Charges from +1 to −1 were calculated, in a supercell of 72 atoms whose images lie 9.5 Å apart. There, at one mean-value k-point, away from Γ, VASP relaxed 46 defect structures with PBEsol, and then, with r²SCAN, the best at each charge that the defect held. A relaxation stops, often at its first step in the second functional, once it is predicted to gain under 4 meV more in the first or 8 meV in the second (16 after its first step), and that gain is counted. One that runs out of steps may have up to 50 meV left. The size correction (after Kumagai and Oba) uses a static permittivity of 15 to 20 by axis. Of the structures in PBEsol, 16 began from random distortions, at charges of +1 and −1, and eleven of these came to no usable end. Where PBEsol left other forms near the best there, the lowest few were relaxed in r²SCAN too. That stage found no clearly lower state that is counted. Since the first supercell's size can decide between close structures, one more of them, at a charge of +1, was relaxed in r²SCAN in a larger one too. For the charge +1 such a structure lies 0.11 eV (2% of HSE06's gap) below the earlier choice there, and about level with it in the first supercell. It takes that one's place in both cells. Unless it was supplied later, a structure that was replaced didn't go on to the hybrids, in which it could be the lower. After all that, one more structure was supplied, since other runs of ours suggested a lower state or a further stable charge. At +1 there was one that we had relaxed from the same defect's structure in a like crystal. That one was relaxed in r²SCAN in the first supercell and, if it was sound there, in the larger one, which decides. That lowered r²SCAN's own state by 0.13 eV at +1. No such find was supplied at other charges, whose changes in the larger supercell stay as they were.", "This La has no valence electron left to give once the defect's charge is −1, so at +1 the further holes are on the host's atoms.", "Only the nearest neighbours are listed, so longer bonds may be left out.", "Every value leaves out spin–orbit coupling, which in r²SCAN hardly changes the host's gap.", "The host was relaxed with its symmetry kept. On a coarser k-mesh that both codes took, VASP's gap with the supercell's PAW files differs from our DFT code's in HSE06 by −0.087 eV (−1.5%), and in DD-RSH-CAM by −0.165 eV (−2.4%). The conduction-band bottom is set by our DFT code's gap, so depths below it from VASP's cells would change by as much against VASP's own.", "DD-RSH-CAM's share of exact exchange comes from the electronic permittivity in r²SCAN, and wasn't made self-consistent. Fitted to the screening in the random-phase approximation on r²SCAN's bands, its inverse range is 1.51 Å⁻¹.", "The search can still miss a lower structure. In 91 settled defects of a random sample, twelve further random starting structures at each charge that they held lowered the least energy at some Fermi level by over 0.1 eV in 11, in r²SCAN's first supercell. The median of those falls was 0.4 eV (17% of the gap), and the largest 1.9 eV. Counting unstable charges too, 27 of 424 states fell by over 0.1 eV. This record's values include no such further random structures.", "To scale any error here, 0.1 eV is 1.8% of this crystal's gap in HSE06. The tests and other runs of ours that the methods' notes cite mostly used earlier builds of the programs."], "on r²SCAN": ["Aligned by the mean electrostatic potential, HSE06's valence-band top lies 0.70 eV below r²SCAN's, and its conduction-band bottom 0.43 eV above r²SCAN's, whose gap is 4.55 eV with the supercell's settings. Unless it is said below, a deep level stays put while those edges move, so its depth changes by that edge's shift.", "With r²SCAN, VASP also relaxed the states that are stable or nearly so in a larger supercell, of 144 atoms whose images lie 12.4 Å apart, and corrected them likewise. That changed their energies by +0.05 eV at +1, −0.05 eV at 0 with the hole trapped and −0.08 eV at −1. The results include those changes, while the structures and the relaxation that follows a capture are the first cell's. Any other charge takes the change of the nearest one that was repeated without a trapped carrier, or of that one's earlier structure where the larger cell chose another. Counting from the valence-band top, and with the structures that the larger cell chose, the first cell alone gave (+1/−1) at 0.86 eV.", "The level (+1/−1) takes more than one electron at once, but there the charge 0 lies 0.01 eV higher with its hole self-trapped (and its self-interaction taken out), so near that a negative U isn't shown.", "At a charge of −1, it has 7 O at 2.23 to 2.44 Å, where Hf had 7 O at 2.04 to 2.25 Å. At a charge of +1, it has 7 O at 2.24 to 2.48 Å, where Hf had 7 O at 2.04 to 2.25 Å, and one O atom has moved 1.6 Å off its site, and two O have formed a bond of 1.49 Å.", "The following capture's numbers are only for information, and aren't settled, since one of its two states is never stable. At a charge of 0 the defect can capture an electron from the conduction-band bottom, which frees 4.89 eV. The atoms then move, by 2.6 amu^½ Å in mass-weighted distance, and give 1.23 eV to phonons, so the emission peaks at 3.66 eV. Of that relaxation, 0.34 eV is the correction for the cell's size, mostly for the ions' polarisation beyond it. The motion and its forces are only those within the cell. By the forces that set off that motion, the phonons' mean energy is 54 meV, and so the Huang–Rhys factor is 23. That makes the band 0.61 eV wide at half its height in the cold, and 0.69 eV at 300 K. The two states' parabolas cross 2.7 eV up, which is the classical barrier to capture without light. Any error in HSE06's gap passes into these energies. This capture is at the level (0/−1), 0.79 eV above the valence-band top and 4.89 eV below the conduction-band bottom. That isn't among the levels above, since the state at a charge of 0 misses being stable by 0.01 eV where it comes nearest. In that state the hole traps itself. It is shared by two O, which close from 2.70 to 2.36 Å and hold 46% and 32% of its orbital.", "Where La has a partly filled d or f shell, its levels are less sure, since r²SCAN misplaces such a shell.", "With the Fermi level at the valence-band top, the formation energy is 3.27 eV at a charge of 0. By these runs that charge is never stable.", "O₂ is taken as no richer than at 1000 K and 1 bar, and all else is at 0 K. With the Fermi level less than 1.62 eV below the conduction-band bottom its energy is below zero, so it would form until it had pushed the Fermi level back.", "HSE06 often makes so wide a gap too narrow, by a few tenths of an eV or, in the widest, by over 2 eV, so levels may lie further from one edge or both than is given, and one just inside the true gap may be missed. The edges' error also passes into the formation energies of charged states, and of those with a shallow or localised carrier.", "The chemical potentials rest on energies at 0 K in r²SCAN, by our DFT code, of the elements, the host and any competing phases, each relaxed within its symmetry and searched for lower magnetic states in small cells. Those phases were picked from lists of known and predicted crystals by earlier calculations and learned potentials' estimates, so one may have been missed. Unmeasured cells that seem to be only the host with a little of the guest weren't counted."], "on HSE06": ["Our DFT code then relaxed the perfect cell and four of the defect's structures in HSE06, on the same lattice. The perfect cell's atoms hardly moved. The valence-band top and the gap of 5.72 eV are HSE06's by our DFT code for the crystal's own cell, whose atoms were relaxed likewise, but on a k-mesh and with its symmetry kept. That widened the gap by 0.04 eV.", "At each structure's end our DFT code searched for a lower electronic state, with the net spin free. The atoms were held in that search, so it can miss a state that is lower only once they have moved. For the states that count it found none more than 0.03 eV lower.", "Last, this hybrid relaxed the defect straight from each supplied structure. At +1 that gave the state that counts, whose gain on relaxing is from there.", "With r²SCAN, VASP also relaxed the states that are stable or nearly so in a larger supercell, of 144 atoms whose images lie 12.4 Å apart, and corrected them likewise. That changed their energies by +0.05 eV at +1, −0.05 eV at 0 and −0.08 eV at −1. HSE06 wasn't run in that cell, and its energies at those charges are given the same changes. Any other charge takes the change of the nearest one that was repeated without a trapped carrier, or of that one's earlier structure where the larger cell chose another. Where its own hole is spread and not trapped, that state takes the change of the one without it.", "As the Fermi level rises through the gap, the defect's charge goes from +1 to −1. (+1/−1) lies 0.96 eV above the valence-band top and 4.76 eV below the conduction-band bottom. It takes more than one electron at once (negative U), and there the charge 0 lies 0.41 eV higher.", "Counting from the valence-band top, the study from r²SCAN's energies, in HSE06's gap of 5.68 eV on r²SCAN's structure, has (+1/−1) at 0.80 eV.", "At a charge of −1, it has 7 O at 2.22 to 2.43 Å, where Hf had 7 O at 2.04 to 2.24 Å. At a charge of +1, it has 7 O at 2.23 to 2.48 Å, where Hf had 7 O at 2.04 to 2.24 Å, and one O atom has moved 1.6 Å off its site, and two O have formed a bond of 1.47 Å.", "The defect's own relaxation in HSE06 gained 0.02 eV at +1, 0.02 eV at 0 and 0.00 eV at −1.", "The following capture's numbers are only for information, and aren't settled, since one of its two states isn't counted as stable. At a charge of 0 the defect can capture an electron from the conduction-band bottom, which frees 5.17 eV. Of that relaxation, 0.33 eV is the correction for the cell's size, mostly for the ions' polarisation beyond it. The motion and its forces are only those within the cell. By the forces that set off that motion, the phonons' mean energy is 56 meV, and so the Huang–Rhys factor is 24. That makes the band 0.65 eV wide at half its height in the cold, and 0.73 eV at 300 K. The two states' parabolas cross 2.7 eV up, which is the classical barrier to capture without light. Any error in HSE06's gap passes into these energies. This capture is at the level (0/−1), 0.55 eV above the valence-band top and 5.17 eV below the conduction-band bottom. That isn't among the levels above, since the state at a charge of 0 misses being stable by 0.41 eV where it comes nearest. In that state, with one unpaired electron and 86% of the atoms' spin on two O, it has 7 O at 2.21 to 2.41 Å, where Hf had 7 O at 2.04 to 2.24 Å.", "Where La has a partly filled d or f shell, its levels are less sure, since its starting structures and spins come mostly from semilocal functionals, and a hybrid too can misplace such a shell.", "HSE06 often makes so wide a gap too narrow, by a few tenths of an eV or, in the widest, by over 2 eV, so levels may lie further from one edge or both than is given, and one just inside the true gap may be missed.", "The search didn't go past a charge of +1, at which two O are bonded to each other. Such a state can often take a further hole, so a higher charge may be stable."], "on DD-RSH-CAM": ["Our DFT code then relaxed the perfect cell and four of the defect's structures in DD-RSH-CAM, on the same lattice. The perfect cell's atoms moved by up to 0.02 Å, which gained 0.04 eV, and the defect's structures were given the same moves beforehand. The valence-band top and the gap of 6.84 eV are DD-RSH-CAM's by our DFT code for the crystal's own cell, whose atoms were relaxed likewise, but on a k-mesh and with its symmetry kept. That widened the gap by 0.09 eV. DD-RSH-CAM's share of exact exchange falls from 100% at short range to 22% at long range, which is the inverse of the crystal's electronic permittivity, and is half way between at 0.3 Å. Where a band edge is made of d levels whose shell isn't full, DD-RSH-CAM's gap can be far too wide: by 1 to 3 eV in the monoxides from MnO to NiO (Liu et al., 2020, J. Phys.: Condens. Matter 32, 015502). In our tests it is 0.7 eV too wide in TiO₂, whose shell is empty, and in LiCoO₂, whose cobalt has no moment, it is 6.5 eV where HSE06 gives 4.2.", "At each structure's end our DFT code searched for a lower electronic state, with the net spin free. The atoms were held in that search, so it can miss a state that is lower only once they have moved. For the states that count it found none more than 0.03 eV lower.", "Last, this hybrid relaxed the defect straight from each supplied structure. At +1 that gave no clearly lower state that is counted.", "With r²SCAN, VASP also relaxed the states that are stable or nearly so in a larger supercell, of 144 atoms whose images lie 12.4 Å apart, and corrected them likewise. That changed their energies by +0.05 eV at +1, −0.05 eV at 0 and −0.08 eV at −1. DD-RSH-CAM wasn't run in that cell, and its energies at those charges are given the same changes. Any other charge takes the change of the nearest one that was repeated without a trapped carrier, or of that one's earlier structure where the larger cell chose another. Where its own hole is spread and not trapped, that state takes the change of the one without it. But the hybrid's state takes −0.05 eV at +1 instead, which is r²SCAN's change for another of its structures or spins.", "As the Fermi level rises through the gap, the defect's charge goes from +1 to −1. (+1/−1) lies 1.66 eV above the valence-band top and 5.19 eV below the conduction-band bottom. It takes more than one electron at once (negative U), and there the charge 0 lies 0.34 eV higher.", "Counting from the valence-band top, the study from r²SCAN's energies, in HSE06's gap of 5.7 eV, has (+1/−1) at 0.80 eV. That puts (+1/−1) 4.88 eV below HSE06's conduction-band bottom.", "At a charge of −1, it has 7 O at 2.23 to 2.43 Å, where Hf had 7 O at 2.04 to 2.25 Å. At a charge of +1, it has 6 O at 2.22 to 2.43 Å, where Hf had 7 O at 2.04 to 2.25 Å (of which 1 O is now 2.96 Å away), and 2 O atoms have moved 0.6 to 0.8 Å off their sites, and two O have formed a bond of 1.44 Å.", "The defect's own relaxation in DD-RSH-CAM gained 0.07 eV at +1, 0.07 eV at 0 and 0.01 eV at −1.", "The following capture's numbers are only for information, and aren't settled, since one of its two states isn't counted as stable. At a charge of 0 the defect can capture an electron from the conduction-band bottom, which frees 5.53 eV. The atoms then move, by 3.0 amu^½ Å in mass-weighted distance, and give 1.51 eV to phonons, so the emission peaks at 4.02 eV. Of that relaxation, 0.36 eV is the correction for the cell's size, mostly for the ions' polarisation beyond it. The motion and its forces are only those within the cell. By the forces that set off that motion, the phonons' mean energy is 54 meV, and so the Huang–Rhys factor is 28. That makes the band 0.68 eV wide at half its height in the cold, and 0.76 eV at 300 K. The two states' parabolas cross 2.7 eV up, which is the classical barrier to capture without light. Any error in DD-RSH-CAM's gap passes into these energies. This capture is at the level (0/−1), 1.31 eV above the valence-band top and 5.53 eV below the conduction-band bottom. That isn't among the levels above, since the state at a charge of 0 misses being stable by 0.34 eV where it comes nearest. In that state, with one unpaired electron and 72% of the atoms' spin on one O, it has 7 O at 2.22 to 2.42 Å, where Hf had 7 O at 2.04 to 2.25 Å.", "Where La has a partly filled d or f shell, its levels are less sure, since its starting structures and spins come mostly from semilocal functionals, and a hybrid too can misplace such a shell.", "The search didn't go past a charge of +1, at which two O are bonded to each other. Such a state can often take a further hole, so a higher charge may be stable."]}, "run_times": ["HSE06 single point, with a search for lower states, in our DFT code (72 atoms): 380 s on 8 vCPUs (AMD EPYC).", "HSE06 relaxation, with a search for lower states, in our DFT code, 2 runs (72 atoms): 234 to 875 s each on 8 vCPUs (AMD EPYC, Intel Xeon).", "HSE06 band edges of the host in our DFT code (12 atoms): 18 s on 16 vCPUs (AMD EPYC).", "HSE06 relaxation of the host's own cell in our DFT code (12 atoms): 77 s on 8 vCPUs (AMD EPYC).", "HSE06 band edges of the host in our DFT code (12 atoms): 34 s on 8 vCPUs (AMD EPYC).", "HSE06 relaxation, with a search for lower states, in our DFT code, 2 runs (72 atoms): 23 to 28 s each on one H200.", "DD-RSH-CAM single point, with a search for lower states, in our DFT code (72 atoms): 658 s on 8 vCPUs (AMD EPYC).", "DD-RSH-CAM relaxation, with a search for lower states, in our DFT code, 2 runs (72 atoms): 457 to 1,173 s each on 8 vCPUs (AMD EPYC).", "DD-RSH-CAM band edges of the host in our DFT code (12 atoms): 44 s on 16 vCPUs (AMD EPYC).", "DD-RSH-CAM relaxation of the host's own cell in our DFT code (12 atoms): 110 s on 8 vCPUs (AMD EPYC).", "DD-RSH-CAM band edges of the host in our DFT code (12 atoms): 155 s on 8 vCPUs (Intel Xeon).", "DD-RSH-CAM relaxation, with a search for lower states, in our DFT code, 2 runs (72 atoms): 42 to 47 s each on one H200.", "HSE06 relaxation, with a search for lower states, in our DFT code (72 atoms): 23 s on one H100.", "HSE06 single point, with a search for lower states, in our DFT code (72 atoms): 16 s on one H200.", "DD-RSH-CAM relaxation, with a search for lower states, in our DFT code (72 atoms): 33 s on one H100.", "DD-RSH-CAM single point, with a search for lower states, in our DFT code (72 atoms): 16 s on one H200.", "HSE06 single point of a reference in our DFT code, 2 runs (2 to 4 atoms): 61 to 67 s each on 8 vCPUs (AMD EPYC).", "r²SCAN single point, with a search for lower states, in our DFT code, 3 runs (72 atoms): 57 to 99 s each on 8 vCPUs (AMD EPYC, AMD EPYC 9755).", "r²SCAN single point of a reference in our DFT code, 2 runs (2 to 4 atoms): 5 to 7 s each on 8 vCPUs (AMD EPYC)."]}